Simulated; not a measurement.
{"formula": "Ac2U2O7", "space_group": "Fd-3m", "property": "effective masses", "method": {"name": "r²SCAN+U without spin–orbit coupling or phonons, as the bare bands' conductivity masses, averaged over each edge's carriers at 300 K", "program": "The DFT code and BoltzTraP2 26.3.1"}, "notes": ["The distance to the next band is the least at one k-point, among the states within 0.1 eV of the edge.", "The masses are averaged over magnetic domains.", "The moments are held in their order, which a real crystal may have lost at 300 K. Another order, even of nearly the same energy, can halve or double a heavy mass.", "These masses can depend strongly on the U, and with the same U two codes differed by a quarter in one of our tests. Real carriers in such a crystal may hop as small polarons, which are left out.", "In reality an actinide's 5f bands are much changed by spin–orbit coupling and by correlation, which are left out, so the figures for any edge that is made of them are only a rough guide.", "The remaining notes are on the crystal's structure and ground state.", "The ground state's moments on uranium are the spins alone, without the orbital moments that spin–orbit coupling brings. The real moments on uranium, and their order, may be quite different, or they may vanish.", "In our tests on UO₂, CeO₂ and CeF₃, the gap in r²SCAN+U was about 1 to 3 eV too narrow (against the measured gaps in Chen and Kaltsoyannis, J. Phys. Chem. C 126, 11426, 2022; Lukens et al., Chemical Science, 2023; and Itoh et al., Journal of Luminescence, 2009).", "With spin–orbit coupling a gap in r²SCAN+U is usually too narrow, so it needn't be nearer the real one than the gap without.", "r²SCAN+U can choose the wrong magnetic order, or give one to a crystal that really has none."], "caution": "Some of these results are doubtful; see the notes after them.", "structure": {"origin_choice": 2, "cell": {"a": 11.428}, "sites": [["Ac", "16c", 0, 0, 0], ["U", "16d", 0.5, 0.5, 0.5], ["O", "8a", 0.125, 0.125, 0.125], ["O", "48f", 0.4102, 0.125, 0.125]], "relaxed_in": "r²SCAN+U (U = 1 eV on uranium)", "starting_structure": "a calculated one from the Alexandria database"}, "values": {"electron_mass_mₑ": 0.63, "electron_density_of_states_mass_mₑ": 0.6, "effective_density_of_conduction_states_at_300_K_per_cm3": 1.2e+19, "conduction_bottom_at": "Γ", "distance_to_the_next_conduction_band_of_its_spin_eV": 0.61, "hole_mass_mₑ": 33, "hole_density_of_states_mass_mₑ": 16, "effective_density_of_valence_states_at_300_K_per_cm3": 1.5e+21, "valence_top_at": "Γ", "distance_to_the_next_valence_band_of_its_spin_eV": 0.0}, "ground_state": {"method": "r²SCAN+U", "program": "dft", "energy_above_hull_meV_per_atom": 0, "magnetic_order": "antiferromagnetic"}, "notes_on_the_results": {"notes": ["The gap of these bands, 1.00 eV, is well under HSE06's, 1.71, so their edges may be other states than the real ones, or have other shapes.", "The remaining notes are on the crystal's structure and ground state.", "The lowest calculated mixture of competing phases rests on the fitted energy of U, with which that metal's compounds can be off by 1 eV for each of its atoms. Alloys and other metal-rich compounds of U are left out in r²SCAN+U, and one of them might lower the mixture.", "An order of the f orbitals strains the crystal by up to 0.2% and shifts atoms by up to 0.02 Å, which is averaged out in the structure that is given."], "on_the_method": {"known_error": "We have no test on magnets or on bands as narrow as its holes', whose masses depend strongly on the functional and the U, and whose real carriers often hop as small polarons."}}, "run_times": {"this_property": ["r²SCAN+U single point with band energies, 5 runs (22 atoms, 5×5×5 k-mesh, spin-polarised): from 65 s (bands at 91 k-points) to 8.2 min (bands at 320 k-points) on 16 vCPUs, summing to 17 min.", "BoltzTraP2, band interpolation and Boltzmann transport (22 atoms, 10 bands, 181 irreducible k-points): 6 s on 4 vCPUs (Intel Xeon).", "Together these used 4.5 vCPU-hours."]}}